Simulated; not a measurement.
{"formula": "Cs3Ce2PuSe6", "space_group": "C2/m", "property": "effective masses", "method": {"name": "r²SCAN+rVV10 without spin–orbit coupling or phonons, as the bare bands' conductivity masses, averaged over each edge's carriers at 300 K", "program": "The DFT code and BoltzTraP2 26.3.1"}, "notes": ["A carrier's mass is the harmonic mean over directions.", "The distance to the next band is the least at one k-point, among the states within 0.1 eV of the edge.", "A density-of-states mass is that of one band with both spins which would hold as many carriers.", "The moments are held in their order, which a real crystal may have lost at 300 K. Another order, even of nearly the same energy, can halve or double a heavy mass.", "Values are capped at 50 mₑ. A heavier mass is only rough, and the interpolation's noise can make it far too light.", "In reality an actinide's 5f bands are much changed by spin–orbit coupling and by correlation, which are left out, so the figures for any edge that is made of them are only a rough guide.", "Coordinates of k are in the reciprocal axes of the conventional cell.", "The remaining notes are on the crystal's structure and ground state.", "r²SCAN leaves the 4f electron of trivalent Ce at the Fermi level, which can make an insulator a metal. A partly filled 4f shell has several states in r²SCAN, and a calculation can end in one that is up to 0.1 eV per atom above the lowest.", "A partly filled 5f shell has several states in r²SCAN, and a calculation can end in one that is up to 0.1 eV per atom above the lowest, with another gap and another ranking of the magnetic orders.", "r²SCAN puts the filled 5f levels of plutonium too high and the empty ones too low, so the real gap may be much wider than r²SCAN's.", "r²SCAN+rVV10 can choose the wrong magnetic order, or give one to a crystal that really has none."], "caution": "Some of these results are doubtful; see the notes after them.", "structure": {"cell": {"a": 7.577, "b": 13.18, "c": 8.678, "beta": 107.01}, "sites": [["Cs", "2a", 0, 0, 0], ["Cs", "4g", 0, 0.3321, 0], ["Ce", "4h", 0, 0.1665, 0.5], ["Pu", "2d", 0, 0.5, 0.5], ["Se", "4i", 0.2348, 0, 0.6908], ["Se", "8j", 0.2272, 0.335, 0.69]], "relaxed_in": "r²SCAN+rVV10", "starting_structure": "a calculated one from the Alexandria database"}, "values": {"electron_mass_mₑ": "over 50", "electron_masses_by_direction_mₑ": {"at 3° from the normal to the bc plane": 45, "along b": "over 50", "at 3° from c": "over 50"}, "electron_density_of_states_mass_mₑ": 12, "effective_density_of_conduction_states_at_300_K_per_cm3": 1e+21, "conduction_bottom_at": "near k = (0.25, 0, 0.25)", "distance_to_the_next_conduction_band_of_its_spin_eV": 0.06, "distance_to_the_conduction_bottom_of_the_other_spin_eV": 0.6, "hole_mass_mₑ": "over 50", "hole_masses_by_direction_mₑ": {"along b": "over 50", "along a": "over 50", "normal to the ab plane": "over 50"}, "hole_density_of_states_mass_mₑ": 15, "effective_density_of_valence_states_at_300_K_per_cm3": 1.5e+21, "valence_top_at": "Γ", "distance_to_the_next_valence_band_of_its_spin_eV": 0.0, "distance_to_the_valence_top_of_the_other_spin_eV": 1.6}, "ground_state": {"method": "r²SCAN+rVV10", "program": "dft", "energy_above_hull_meV_per_atom": 1, "magnetic_order": "ferromagnetic", "kind_of_order_is_decided_in_this_method": false}, "notes_on_the_results": {"notes": ["Electrons, whose edge lies at a point near k = (0.25, 0, 0.25): 44.7 mₑ at 3° from the normal to the bc plane, 67 along b and 120 at 3° from c, with a harmonic mean of 66. Their density-of-states mass, that of one band with both spins which would hold as many carriers as all their valleys do, is 12.0 mₑ. At the edge's own wavevector, the next band of its spin lies 0.11 eV higher. Among the states within 0.1 eV of the edge, that vertical distance falls to about 0.06 eV. The other spin's edge lies about 0.60 eV higher.", "The valence band comes within 0.02 eV of its top at a point near k = (0.25, 0, 0.25) too.", "Holes, whose edge lies at Γ: 58 mₑ along b, 84 along a and 3400 normal to the ab plane, with a harmonic mean of 100. Their band comes within 0.02 eV of that edge at a point near k = (0.25, 0, 0.25), where the gap counts as direct. Their density-of-states mass, that of one band with both spins which would hold as many carriers as all their valleys do, is 15.3 mₑ. At the edge's own wavevector, the next band of its spin lies 0.06 eV lower. Among the states within 0.1 eV of the edge, that vertical distance falls to zero. The other spin's edge lies about 1.60 eV lower.", "HSE06 puts the conduction bottom at zone-boundary point k = (0, 1, 0), so the electrons' masses may differ from these.", "The gap of these bands, 0.42 eV, is well under HSE06's, 2.34, so their edges may be other states than the real ones, or have other shapes.", "The conduction band may be cerium's 4f, which r²SCAN misplaces.", "The remaining notes are on the crystal's structure and ground state.", "The ground state's moments on plutonium are the spins alone, without the orbital moments that spin–orbit coupling brings. The real moments on plutonium, and their order, may be quite different, or they may vanish.", "The magnetic order is undecided, since the states that were compared may fill their orbitals differently."], "on_the_method": {"known_error": "We have no test on magnets or on bands as narrow as its electrons' and holes', whose masses depend strongly on the functional, and whose real carriers often hop as small polarons."}}, "run_times": {"this_property": ["r²SCAN+rVV10 single point with band energies, 7 runs (12 atoms, 100 k-points, spin-polarised): from 2.4 min (bands at 1 k-point) to 7.2 min (bands at 55 k-points) on 16 vCPUs (Intel Xeon), summing to 31 min.", "BoltzTraP2, band interpolation and Boltzmann transport (12 atoms, 5 bands, 60 irreducible k-points): 3 s on 4 vCPUs (Intel Xeon).", "Together these used 8.4 vCPU-hours."]}}